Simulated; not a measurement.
{"formula": "C7H10B2O5", "space_group": "P-1", "property": "effective masses", "method": {"name": "r²SCAN+rVV10 without spin–orbit coupling or phonons, as the bare bands' conductivity masses, averaged over each edge's carriers at 300 K", "program": "The DFT code and BoltzTraP2 26.3.1"}, "notes": ["A carrier's mass is the harmonic mean over directions.", "The distance to the next band is the least at one k-point, among the states within 0.1 eV of the edge.", "Values are capped at 50 mₑ. A heavier mass is only rough, and the interpolation's noise can make it far too light.", "Coordinates of k are in the reciprocal axes of the conventional cell.", "The remaining notes are on the crystal's structure and ground state.", "In a crystal of molecules, the gap in r²SCAN+rVV10 was typically 35 to 45% narrower than by G₀W₀ in our tests."], "values": {"electron_mass_mₑ": 4.6, "electron_masses_by_direction_mₑ": {"at 2° from a": 1.8, "at 12° from the normal to the ac plane": 12, "normal to the ab plane": "over 50"}, "electron_density_of_states_mass_mₑ": 5.0, "effective_density_of_conduction_states_at_300_K_per_cm3": 2.8e+20, "conduction_bottom_at": "zone-boundary point k = (0.5, 0, 0.5)", "distance_to_the_next_conduction_band_eV": 0.18, "hole_mass_mₑ": 3.0, "hole_masses_by_direction_mₑ": {"along a": 1.1, "at 11° from c": 19, "at 2° from the normal to the ac plane": "over 50"}, "hole_density_of_states_mass_mₑ": 5.1, "effective_density_of_valence_states_at_300_K_per_cm3": 2.8e+20, "valence_top_at": "zone-boundary point k = (0.5, 0.5, 0.5)", "distance_to_the_next_valence_band_eV": 0.01}, "structure": {"cell": {"a": 4.961, "b": 7.542, "c": 12.198, "alpha": 77.94, "beta": 80.51, "gamma": 77.41}, "sites": [["C", "2i", 0.0438, 0.0199, 0.2955], ["C", "2i", 0.0696, 0.8726, 0.2392], ["C", "2i", 0.1002, 0.1282, 0.8417], ["C", "2i", 0.163, 0.8255, 0.7332], ["C", "2i", 0.1739, 0.5678, 0.3413], ["C", "2i", 0.3056, 0.9705, 0.8656], ["C", "2i", 0.3365, 0.8197, 0.8127], ["H", "2i", 0.0155, 0.5248, 0.3058], ["H", "2i", 0.0873, 0.6092, 0.4226], ["H", "2i", 0.1885, 0.7101, 0.6897], ["H", "2i", 0.2389, 0.4176, 0.9951], ["H", "2i", 0.3076, 0.1455, 0.5], ["H", "2i", 0.3491, 0.4532, 0.3518], ["H", "2i", 0.3447, 0.633, 0.0932], ["H", "2i", 0.443, 0.9653, 0.9272], ["H", "2i", 0.4661, 0.7891, 0.3581], ["H", "2i", 0.4979, 0.6999, 0.8328], ["B", "2i", 0.0639, 0.2913, 0.9072], ["B", "2i", 0.2296, 0.016, 0.3885], ["O", "2i", 0.175, 0.1582, 0.4459], ["O", "2i", 0.1874, 0.5928, 0.0737], ["O", "2i", 0.2772, 0.718, 0.265], ["O", "2i", 0.2866, 0.3208, 0.9484], ["O", "2i", 0.4481, 0.8715, 0.4118]], "relaxed_in": "r²SCAN+rVV10", "starting_structure": "a measured one from the Crystallography Open Database"}, "ground_state": {"method": "r²SCAN+rVV10", "program": "dft", "energy_above_hull_meV_per_atom": 207, "magnetic_order": "none"}, "notes_on_the_results": {"notes": ["Electrons, whose edge lies at the zone-boundary point k = (0.5, 0, 0.5): 1.79 mₑ at 2° from a, 11.6 at 12° from the normal to the ac plane and 140 normal to the ab plane, with a harmonic mean of 4.61. Their density-of-states mass, with all bands and valleys, is 5.04 mₑ. At the edge's own wavevector, the next band lies 0.30 eV higher. Among the states within 0.1 eV of the edge, that vertical distance falls to about 0.18 eV.", "Holes, whose edge lies at the zone-boundary point k = (0.5, 0.5, 0.5): 1.09 mₑ along a, 19.2 at 11° from c and 56 at 2° from the normal to the ac plane, with a harmonic mean of 3.04. Their density-of-states mass, with all bands and valleys, is 5.05 mₑ. At the edge's own wavevector, the next band lies 0.08 eV lower. Among the states within 0.1 eV of the edge, that vertical distance falls to about 0.01 eV.", "The remaining notes are on the crystal's structure and ground state.", "Its volume ends 5% smaller than in the measured structure from which it began. The calculation leaves out thermal and zero-point expansion."], "on_the_method": {"known_error": "We have no test on crystals of molecules or on bands as narrow as its electrons' and holes', whose masses depend strongly on the functional, and whose real carriers often hop as small polarons."}}, "run_times": {"this_property": ["r²SCAN+rVV10 single point with band energies, 5 runs (48 atoms, 24 k-points): from 16 s (bands at 191 k-points) to 29 s (bands at 320 k-points) on 16 vCPUs (AMD EPYC), summing to 1.9 min.", "BoltzTraP2, band interpolation and Boltzmann transport (48 atoms, 5 bands, 491 irreducible k-points): 5 s on 4 vCPUs (Intel Xeon).", "Together these used 31 vCPU-minutes."]}}